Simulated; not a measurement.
{"formula": "RbSrHgBi", "space_group": "F-43m", "property": "band gap", "method": {"name": "HSE06, without phonons or spin–orbit coupling, but for the values that name the coupling", "program": "dft", "known_error": "In our tests on 56 compounds of Tl, Pb or Bi, HSE06 without spin–orbit coupling missed the measured gap by 0.5 eV on average, and was usually too wide."}, "notes": ["HSE06's band edges were sought on its k-mesh, at points where the ground state's bands lie at or near their edges, and where its own levels pointed to a narrower gap. So a place that symmetry doesn't fix is usually taken from those bands, and is only rough.", "The change that spin–orbit coupling makes to the gap is from HSE06 made self-consistent with it.", "The gap with the coupling is the one to compare with measurement.", "In our tests on 16 gaps under 4 eV, HSE06 with the coupling was 0.2 eV narrower than measured on average, and it can be 1 eV narrower in an ionic crystal.", "Coordinates of k are in the reciprocal axes of the conventional cell.", "The remaining notes are on the crystal's structure and ground state.", "The ground state's two gaps alone don't show whether spin–orbit coupling has inverted the bands."], "caution": "Some of these results are doubtful; see the notes after them.", "structure": {"cell": {"a": 8.271}, "sites": [["Rb", "4a", 0, 0, 0], ["Sr", "4b", 0.5, 0.5, 0.5], ["Hg", "4c", 0.25, 0.25, 0.25], ["Bi", "4d", 0.75, 0.75, 0.75]], "relaxed_in": "r²SCAN+rVV10", "starting_structure": "a calculated one from the Alexandria database"}, "values": {"band_gap_eV": 1.17, "gap_type": "indirect", "valence_top_at": "near k = (0.38, 0.38, 0.38)", "conduction_bottom_at": "near k = (0.42, 0.01, 0.01)", "least_direct_gap_eV": 1.22, "least_direct_gap_at": "L", "band_gap_with_spin_orbit_eV": 0.7, "gap_type_with_spin_orbit": "direct, or nearly so", "least_direct_gap_with_spin_orbit_eV": 0.7}, "ground_state": {"method": "r²SCAN+rVV10", "program": "dft", "energy_above_hull_meV_per_atom": 37, "band_gap_eV": 1.04, "band_gap_with_spin_orbit_eV": 0.62, "magnetic_order": "none"}, "notes_on_the_results": {"notes": ["In so narrow a gap the coupling may have inverted the bands, which this calculation doesn't check."]}, "run_times": {"this_property": ["HSE06 single point with band energies (4 atoms, 5×5×5 k-mesh, bands at 6 k-points): 31 s on 16 vCPUs (Intel Xeon).", "HSE06+SOC single point with band energies (4 atoms, 5×5×5 k-mesh, bands at 4 k-points): 4.0 min on 16 vCPUs (Intel Xeon).", "Together these used 73 vCPU-minutes."]}}